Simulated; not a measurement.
{"formula": "KBi2CuS4", "space_group": "Cmc2_1", "property": "point defect", "of": {"defect": "Tb on Bi's site", "site": ["Bi", "4a", 0, 0.3493, 0.2098]}, "method": {"name": "DD-RSH-CAM supercell at one k-point, with the atoms held where r²SCAN left them after a search in PBEsol, and corrected for its size, with the 4f electrons of Tb held in the core, as many as Tb³⁺ has", "program": "VASP 6.6.1, with our DFT code for the band gap and the permittivities, our DFT code for the step to the valence-band top, and pydefect 0.10.1 for the correction", "known_error": "This sort of defect wasn't checked systematically, but donors' levels deeper than 0.1 eV were 0.4 eV from measured ones on average, and anion vacancies' 0.2 eV; any level at which the 4f shell of Tb gains or loses an electron is missing, and so is any charge that needs one. Any check of this hybrid's levels against measurement, here or in the notes, used r²SCAN's step from the supercell's highest filled level to the valence-band top. None was repeated with the hybrid's own step, which is used here. That step is calculated in our DFT code, and is taken to be the same in VASP."}, "notes": ["The 4f electrons of Tb are held in the core, so any band edge, level or trapping that they would bring is left out.", "An electron that might trap itself beside it wasn't sought. Only the nearest neighbours are listed, so longer bonds may be left out.", "The remaining notes are on the crystal's structure and ground state.", "The ground state's two gaps alone don't show whether spin–orbit coupling has inverted the bands.", "r²SCAN puts Cu's and Ag's filled d levels too high, so such a compound's gap is typically 0.6 to 1.1 eV too narrow, and can close.", "With spin–orbit coupling a gap in r²SCAN is usually too narrow, unless the bands are inverted, so it needn't be nearer the real one than the gap without."], "values": {"host_band_gap_eV": 1.63, "stable_charges": null, "transition_levels": [{"charges": "+1/0", "above_valence_band_eV": 0.66, "below_conduction_band_eV": 0.97}]}, "structure": {"cell": {"a": 4.022, "b": 13.821, "c": 14.33}, "sites": [["K", "4a", 0, 0.1112, 0], ["Bi", "4a", 0, 0.3493, 0.2098], ["Bi", "4a", 0, 0.3817, 0.827], ["Cu", "4a", 0, 0.1486, 0.5262], ["S", "4a", 0, 0.0158, 0.78], ["S", "4a", 0, 0.2546, 0.373], ["S", "4a", 0, 0.2671, 0.6431], ["S", "4a", 0, 0.4289, 0.0065]], "relaxed_in": "r²SCAN", "starting_structure": "a measured one from the Crystallography Open Database"}, "ground_state": {"method": "r²SCAN", "program": "our DFT code", "energy_above_hull_meV_per_atom": 1, "magnetic_order": "none"}, "notes_on_the_results": {"notes": ["Charges from +2 to −2 were calculated, in a supercell of 80 atoms whose images lie 12.2 Å apart. There, at one mean-value k-point, away from Γ, VASP relaxed 18 defect structures with PBEsol, and then, with r²SCAN, the best at each charge that the defect held. A relaxation stops, often at its first step in the second functional, once it is predicted to gain under 4 meV more in the first or 8 meV in the second, and that gain is counted. One that runs out of steps may have up to 50 meV left. The size correction (after Kumagai and Oba) uses a static permittivity of 30 to over 200 by axis. Of two sites it is on the one that is lowest at a charge of 0, by 0.03 eV in PBEsol. Its other charges were started only there, and on another site its levels may differ.", "VASP then ran DD-RSH-CAM on two of the defect's structures and on the perfect cell, with the atoms held. Those are the states that were stable in r²SCAN or might become so, and the hybrid hasn't tested any other charge. The valence-band top is the perfect cell's highest level, moved by DD-RSH-CAM's own step from its k-point to the true top, and the gap of 1.6 eV is DD-RSH-CAM's by our DFT code. These values leave out spin–orbit coupling, which narrows the ground state's gap by 0.58 eV. The step from the perfect cell's highest filled level to the valence-band top is 0.25 eV, by two DD-RSH-CAM runs in our DFT code on r²SCAN's structures: the perfect supercell at its one k-point, and the crystal's own cell on a k-mesh. Having only one k-point shifts that level, usually downwards through the exact exchange, and counting the step from it cancels that error. DD-RSH-CAM's share of exact exchange falls from 100% at short range to 10% at long range, which is the inverse of the crystal's electronic permittivity, and is half way between at 0.4 Å. In our tests DD-RSH-CAM gives Cu₂O its measured gap, but makes those of CuCl, CuBr and CuI 0.5 to 0.8 eV too wide.", "The level (+1/0) lies 0.66 eV above the valence-band top and 0.97 eV below the conduction-band bottom.", "Counting from the valence-band top, the study from r²SCAN's energies, in HSE06's gap of 1.5 eV, has (+1/0) at 0.09 eV. That puts (+1/0) 1.41 eV below HSE06's conduction-band bottom. That study's energy at a charge of +1 isn't plain r²SCAN's, whose self-interaction tends to spread a carrier. The trapped hole's energy is taken from its orbital, as calculated in the same structure without that carrier.", "At a charge of 0, it has 6 S at 2.77 to 2.82 Å and 2 Cu at 3.21 Å, where Bi had 6 S at 2.68 to 3.11 Å and 2 Cu at 3.31 Å. At a charge of +1, with one unpaired electron and 87% of the atoms' spin on one Cu, it has 6 S at 2.77 to 2.84 Å and 2 Cu at 3.22 Å, where Bi had 6 S at 2.68 to 3.11 Å and 2 Cu at 3.31 Å.", "With two or more holes, this defect may have a lower structure than the search found, since the atoms around it can then bond or move in more ways than were tried. So the values that this is likeliest to change aren't given, and the others are for the structures that were found."]}, "run_times": {"this_property": ["Our DFT code, r²SCAN DFPT permittivity and Born charges with their ground state (16 atoms, 80 k-points, 363-point k-mesh for the density and further k-points of its own for the field's response): 3.3 min on 16 vCPUs (Intel Xeon).", "Our DFT code, RPA@r²SCAN dielectric matrix at one q-point with its ground state (16 atoms, 3 k-points, 1,662 empty bands, 150 eV screening cutoff): 85 s on 16 vCPUs (AMD EPYC).", "Our DFT code, DD-RSH-CAM single point (16 atoms, 40 k-points): 2.6 min on 32 vCPUs (AMD EPYC).", "Our DFT code, r²SCAN single point (16 atoms, 24 k-points): 19 s on 4 vCPUs (AMD EPYC).", "Our DFT code, HSE06 single point (16 atoms, 40 k-points): 87 s on 32 vCPUs (AMD EPYC).", "Our DFT code, r²SCAN single point with band energies (16 atoms, 54 k-points, bands at 4 k-points): 24 s on 4 vCPUs (AMD EPYC).", "Our DFT code, r²SCAN DFPT Γ-point phonons, permittivity and Born charges with their ground state (16 atoms, 80 k-points, 363-point k-mesh for the density and further k-points of its own for the field's response): 12 s on one H100 GPU.", "Our DFT code, r²SCAN DFPT Γ-point phonons with their ground state (16 atoms, 240 k-points): 2.5 min on 16 vCPUs (AMD EPYC).", "pydefect, finite-size charge corrections, 22 runs: 2 to 8 s each on 4 vCPUs (Intel Xeon), summing to 71 s.", "Our DFT code, DD-RSH-CAM single point of the perfect supercell for the step to the valence-band top (80 atoms, 1 k-point): 82 s on 16 vCPUs (Intel Xeon).", "Our DFT code, DD-RSH-CAM single point with band edges for the step to the valence-band top (16 atoms, 56 k-points): 82 s on 16 vCPUs (Intel Xeon).", "Its runs, timed or not, include those on the perfect crystal, and the semilocal search for the defect's structures."]}}